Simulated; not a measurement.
{"material": "MgCu4In", "space_group": "F-43m (216)", "method": "Plane-wave PAW DFT in our DFT code, on a perfect, fully ordered crystal, which may really be disordered, or stable only at another pressure or temperature. The main method, r²SCAN, relaxed it at 0 K within its space group, and searched its primitive cell for a lower electronic or magnetic state. Its Fermi surface is in r²SCAN, PBEsol, LAK (the meta-GGA of Lebeda, Aschebrock and Kümmel), HSE06 and r²SCAN with spin–orbit coupling, all from that structure and any moments, with no further search. Spin–orbit coupling is left out unless it's named. The interpolated bands were cut into sheets at a row of energies, for a thermal mean at 295 K, and Chambers's formula was summed over the electrons' semiclassical orbits on them, without magnetic breakdown. Except in any section on phonons, the scattering isn't calculated. Every state is assumed to have either the same mean free path λ or the same relaxation time, whose size then cancels from the weak-field Hall coefficient. In r²SCAN, PBEsol, LAK, HSE06 and r²SCAN with spin–orbit coupling the sheets are the program's coarser ones, since the run with the usual ones failed. The Hall tensors for assumed scattering in r²SCAN, PBEsol, LAK, HSE06 and r²SCAN with spin–orbit coupling, at 295 K, and any bands' parts of them, come instead from further runs, in which our own code summed the weak-field limit of Chambers's formula over the sheets' triangles, with no orbits. Those sheets were cut at the usual accuracy, though in r²SCAN, PBEsol, LAK, HSE06 and r²SCAN with spin–orbit coupling without the program's optional refinement.", "definitions": "The Hall tensor R is that of E = (R B) × J, and is negative for electrons. Its mean is a third of its trace. The Hall density is 1/|eR|, from that mean, and counts the carriers only for a single round pocket. ρλ is the resistivity times an equal path, and its mean is that of the mean conductivity. The Hall mobility is the size of the mean R over the mean resistivity, so in an anisotropic metal it mixes directions. It's left out where the anisotropy is extreme, or puts it above the mobility for every choice of axes. The ballistic conductance is per area of the named plane. x lies along a, y in the plane of a and b, and z at right angles to both.", "tests": "Our tests, as shares of a Hall tensor's largest component (or of 0.5e-10 m³/C, if that is more), for assumed scattering: in the main method, finer meshes and sheets moved about 4,000 metals' tensors at 0 K by a median 0.3%, about one in 100 by over 10%, and the worst by 56%. Our own sum over the triangles stands in for the orbits where the usual sheets failed, where ρλ differs over tenfold between directions, or where the tensors at 0 and 295 K lie very far apart. In PBEsol, VASP with BoltzTraP2 repeated 131 cells of up to 8 atoms within a median 2.5% for equal paths and 5% for equal times, though a tenth were over about 20% off, and the worst 73%. The finer settings moved the mean transverse magnetoresistance at 100 T nm by a median 0.3% of itself and up to 20%, where it's over 0.001%. HSE06's k-mesh is twice as coarse as the others', and neither it nor the phonons' meshes were tested.", "lab_check": "Our Hall coefficients missed their lab check, which was fixed beforehand for equal paths. In 15 nonmagnetic compounds at room temperature, two of them silicides and none an aluminide, the main method's differed from the measured ones by a median 59%, with one sign wrong, and 5 of 14 elements' signs were wrong too. For equal times the compounds' differed by 57%, with no sign wrong. With the phonons' own scattering they differed by 39%, with no sign wrong, in the 14 that gave a value. Most of the measurements are of films or were read off figures, and three doubtful ones were left out. Other studies of three of our worst misses, which we looked for only afterwards, differ from those used by up to tenfold and lie nearer to ours, so these figures may overstate our errors up to twofold.", "series": ["Crystals in F-43m with 4 Cu, 1 In and 1 X in the primitive cell: Hall coefficients", "Crystals in F-43m with 4 Cu, 1 Mg and 1 X in the primitive cell: Hall coefficients"], "doubts": ["Some of these results are doubtful; see the notes after them."], "with_the_phonons'_scattering": "Its phonons weren't calculated, so its stability is unchecked too.", "Hall_coefficient_at_295_K_for_assumed_scattering_1e-10_m3_C": {"r²SCAN": {"equal_mean_free_paths": 0.732, "equal_relaxation_times": -0.292}, "PBEsol": {"equal_mean_free_paths": 0.581, "equal_relaxation_times": -0.43}, "LAK": {"equal_mean_free_paths": 0.793, "equal_relaxation_times": -0.302}, "HSE06": {"equal_mean_free_paths": 0.812, "equal_relaxation_times": -0.141}, "r²SCAN with spin–orbit coupling": {"equal_mean_free_paths": 0.725, "equal_relaxation_times": -0.262}}, "its_mean_for_equal_paths": {"sign": "All 5 methods with a value have it positive, though they share that assumption.", "range_across_methods_1e-10_m3_C": 0.231, "as_percent_of_their_mean_size": 32.0, "equal_times_give_the_opposite_sign_in": ["r²SCAN", "PBEsol", "LAK", "HSE06", "r²SCAN with spin–orbit coupling"]}, "by_band_in_r²SCAN_for_equal_paths": {"about": "The bands near the Fermi level, upwards in energy, but for those with next to no part. Two that a screw axis sticks together on a face of the zone count as one.", "bands": [{"percent_of_the_conductivity": 10.0, "part_of_the_mean_Hall_coefficient_1e-10_m3_C": 1.26}, {"percent_of_the_conductivity": 82.3, "part_of_the_mean_Hall_coefficient_1e-10_m3_C": 0.134}, {"percent_of_the_conductivity": 7.7, "part_of_the_mean_Hall_coefficient_1e-10_m3_C": -0.662}]}, "magnetoresistance": {"about": "The rise of the resistivity in a field, in % and to no finer than 0.001, for equal paths. It depends only on the field times the path. A mean is over fields and currents along x, y and z. These values have no lab check.", "transverse_mean": {"r²SCAN": {"100 T nm": 1.6, "1000 T nm": 45.0}, "PBEsol": {"100 T nm": 1.6, "1000 T nm": 45.0}, "LAK": {"100 T nm": 1.6, "1000 T nm": 45.0}, "HSE06": {"100 T nm": 2.0, "1000 T nm": 48.0}, "r²SCAN with spin–orbit coupling": {"100 T nm": 1.6, "1000 T nm": 45.0}}, "longitudinal_mean": {"r²SCAN": {"100 T nm": 0.92, "1000 T nm": 23.0}, "PBEsol": {"100 T nm": 0.89, "1000 T nm": 22.0}, "LAK": {"100 T nm": 0.9, "1000 T nm": 23.0}, "HSE06": {"100 T nm": 1.2, "1000 T nm": 25.0}, "r²SCAN with spin–orbit coupling": {"100 T nm": 0.89, "1000 T nm": 22.0}}}, "Fermi_surface": {"r²SCAN": {"rho_lambda_1e-16_ohm_m2": 8.6, "mean_speed_1e5_m_s": 8.25, "ballistic_conductance_1e15_S_m2": {"(001)": 0.846, "(110)": 0.89, "(111)": 0.853}}, "PBEsol": {"rho_lambda_1e-16_ohm_m2": 8.62, "mean_speed_1e5_m_s": 7.94, "ballistic_conductance_1e15_S_m2": {"(001)": 0.843, "(110)": 0.888, "(111)": 0.851}}, "LAK": {"rho_lambda_1e-16_ohm_m2": 8.54, "mean_speed_1e5_m_s": 8.26, "ballistic_conductance_1e15_S_m2": {"(001)": 0.851, "(110)": 0.897, "(111)": 0.855}}, "HSE06": {"rho_lambda_1e-16_ohm_m2": 7.94, "mean_speed_1e5_m_s": 10.2, "ballistic_conductance_1e15_S_m2": {"(001)": 0.922, "(110)": 0.963, "(111)": 0.93}}, "r²SCAN with spin–orbit coupling": {"rho_lambda_1e-16_ohm_m2": 8.66, "mean_speed_1e5_m_s": 8.23, "ballistic_conductance_1e15_S_m2": {"(001)": 0.84, "(110)": 0.884, "(111)": 0.847}}}, "at_0_K": {"Hall_coefficient_1e-10_m3_C": {"r²SCAN": {"equal_mean_free_paths": 0.731, "equal_relaxation_times": -0.319}}, "largest_change_of_a_component_with_finer_meshes_and_sheets_in_r²SCAN": {"equal_mean_free_paths": {"1e-10_m3_C": 0.002, "percent_of_the_largest_component": 0.3}, "equal_relaxation_times": {"1e-10_m3_C": 0.001, "percent_of_the_largest_component": 0.4}}}, "copper_calculated_likewise": {"Hall_coefficient_at_295_K_1e-10_m3_C": {"with_the_phonons'_scattering": {"r²SCAN": -0.399, "PBEsol": -0.389, "RPBE": -0.477}, "equal_mean_free_paths": {"r²SCAN": -0.357, "PBEsol": -0.358, "LAK": -0.35, "HSE06": -0.375}, "equal_relaxation_times": {"r²SCAN": -0.452, "PBEsol": -0.453, "LAK": -0.444, "HSE06": -0.472}}, "transverse_magnetoresistance_at_100_T_nm_percent": {"r²SCAN": 0.027, "PBEsol": 0.027, "LAK": 0.027, "HSE06": 0.028}}, "structure_in_r²SCAN": {"conventional_cell": {"lengths_A": [6.9857, 6.9857, 6.9857], "angles_deg": [90.0, 90.0, 90.0]}, "primitive_vectors_A": [[0.0, 3.4928, 3.4928], [3.4928, 0.0, 3.4928], [3.4928, 3.4928, 0.0]], "fractional_sites": [["Mg", 0.0, 0.0, 0.0], ["Cu", 0.6253, 0.6253, 0.6253], ["Cu", 0.6253, 0.6253, 0.1241], ["Cu", 0.6253, 0.1241, 0.6253], ["Cu", 0.1241, 0.6253, 0.6253], ["In", 0.25, 0.25, 0.25]]}, "notes_on_the_results": {"doubts": ["The mean Hall coefficient's sign depends on the scattering: r²SCAN's for equal paths is the opposite of that for equal times, and so may be wrong."]}, "run_times": ["r²SCAN relaxation of the crystal, with a search for lower electronic states, in our DFT code (6 atoms): 72 s on 32 vCPUs (AMD EPYC 9755).", "r²SCAN Fermi sheets at 295 K, with their orbits in a magnetic field, in our DFT code, in which at least one calculation stopped for want of memory: 41 s on 16 vCPUs (AMD EPYC 9R45).", "r²SCAN Fermi sheets at 295 K, with their orbits in a magnetic field, in our DFT code (6 atoms): 54 s on 16 vCPUs (AMD EPYC).", "r²SCAN Fermi sheets at 0 K, with their orbits in a magnetic field, in our DFT code, 2 runs (6 atoms): 16 to 42 s each on 16 vCPUs (AMD EPYC 9755, Intel Xeon).", "PBEsol Fermi sheets at 295 K, with their orbits in a magnetic field, in our DFT code, in which at least one calculation stopped for want of memory: 93 s on 16 vCPUs (Intel Xeon).", "PBEsol Fermi sheets at 295 K, with their orbits in a magnetic field, in our DFT code (6 atoms): 42 s on 16 vCPUs (Intel Xeon).", "LAK Fermi sheets at 295 K, with their orbits in a magnetic field, in our DFT code, in which at least one calculation stopped for want of memory: 107 s on 16 vCPUs (Intel Xeon).", "LAK Fermi sheets at 295 K, with their orbits in a magnetic field, in our DFT code (6 atoms): 51 s on 16 vCPUs (AMD EPYC 9755).", "HSE06 Fermi sheets at 295 K, with their orbits in a magnetic field, in our DFT code, in which at least one calculation stopped for want of memory: 81 s on 16 vCPUs (AMD EPYC).", "HSE06 Fermi sheets at 295 K, with their orbits in a magnetic field, in our DFT code (6 atoms): 49 s on 16 vCPUs (Intel Xeon).", "r²SCAN with spin–orbit coupling Fermi sheets at 295 K, with their orbits in a magnetic field, in our DFT code, in which at least one calculation stopped for want of memory: 121 s on 16 vCPUs (Intel Xeon).", "r²SCAN with spin–orbit coupling Fermi sheets at 295 K, with their orbits in a magnetic field, in our DFT code (6 atoms): 116 s on 16 vCPUs (Intel Xeon).", "r²SCAN Fermi sheets at 295 K, for the sum over their triangles, in our DFT code (6 atoms): 22 s on 16 vCPUs (AMD EPYC).", "PBEsol Fermi sheets at 295 K, for the sum over their triangles, in our DFT code (6 atoms): 24 s on 16 vCPUs (AMD EPYC).", "LAK Fermi sheets at 295 K, for the sum over their triangles, in our DFT code (6 atoms): 28 s on 16 vCPUs (AMD EPYC).", "HSE06 Fermi sheets at 295 K, for the sum over their triangles, in our DFT code (6 atoms): 53 s on 16 vCPUs (AMD EPYC).", "r²SCAN with spin–orbit coupling Fermi sheets at 295 K, for the sum over their triangles, in our DFT code, in which at least one calculation stopped for want of memory: 80 s on 16 vCPUs (Intel Xeon).", "r²SCAN with spin–orbit coupling Fermi sheets at 295 K, for the sum over their triangles, in our DFT code (6 atoms): 53 s on 32 vCPUs (AMD EPYC)."]}